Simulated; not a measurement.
{"film": "amorphous In–Zn oxide (In:Zn = 1:3)", "defect": "one H in an oxygen vacancy", "method": "Plane-wave PAW DFT in VASP 6.6.1, with the potentials In_d, Ga_d_GW, Zn, O and H, at 450 eV, in a periodic amorphous cell of about 72 metal atoms, made self-consistent at the one k-point (¼, ¼, ¼). Each run begins with a rough one in PBEsol, which in a charged cell gives a BRMIX warning, as it starts from neutral atoms. Every run is a single point at a structure that r²SCAN relaxed in our DFT code, in a cell that a learned potential had quenched. A defect's structure is a minimum from a search about one site. It needn't be the lowest there, nor its charge the stable one. The cell has one defect for about 100 O, and a uniform background cancels any charge. Its O are matched to the perfect film's by the least movement, which also names any vacant site, and a distance from the defect is from the nearest of that site and its H. r²SCAN and LAK are meta-GGAs, and HSE06 is a screened hybrid. A quadrupole coupling, as NMR sees it, is C_Q = eQV_zz/h, where V_zz is the largest principal value in size of the electric field gradient at the nucleus, with the atoms at rest and no spin. η is that tensor's asymmetry, from 0 to 1, and near 1 the sign of C_Q means little. Q is 2.85783 for ²H, −25.58 for ¹⁷O, 772 for ¹¹⁵In, 107 for ⁷¹Ga and 122 for ⁶⁷Zn, in mb (Pyykkö, Mol. Phys. 116, 1328, 2018), the last good to 8%. The cores are frozen, so their polarisation is left out. The atoms described are any H, any hydroxyl's O, the nearest metal to any H on metal and, where electrons are trapped, the nearby metal or pair of metals whose spheres gain most s electrons in r²SCAN. Beside an H, those must also match the metals that hold the electrons in our DFT code. If that leaves no O or no metal, the most changed one is added, which is that within 4 Å whose 1s level the defect moves most, up or down. In, Ga and Zn count as bonded to O within 2.65, 2.35 and 2.5 Å, and to H within 2.45, 2.2 and 2.25, and H to O within 1.3.", "film's_making": "The film is modelled by 7 cubic, periodic and stoichiometric cells of 153 atoms, with no surface and no hydrogen of their own. A learned potential cooled each from a melt, at 30 K/ps from 1,900 to 700 K, at no pressure. Most compositions were cooled more slowly, but those like this one then tend to crystallise. 3 more of this film's cells were dropped for beginning to crystallise. r²SCAN relaxed the cells to zero pressure, though a cube keeps a shear stress of about 1 GPa, and aged them: it put a vacancy (neutral, and +2) or a proton at each O, or a hydride beside each metal atom, relaxed, undid that and relaxed again, and kept any form that was over 0.04 eV lower with no O–O or metal–metal bond. A wider search can still find lower ones. A sputtered or ALD film isn't made so, and its structure may differ.", "known_errors": "Against PySCF's r²SCAN with all electrons in 11 small molecules, the gradients at In, Ga and Zn were on average 10 to 12% too small with the usual potentials, and 2 to 4% with semicore ones, which free the next s and p shells. With either they were about 4% too small at O, and 3% too large at H. In four cells of amorphous InGaZnO₄, semicore potentials raised In's by 10%, Ga's by 9% and Zn's by 4%. No value here is corrected for that. In five defects' cells with the usual potentials, a cutoff of 600 eV or four k-points moved an element's in r²SCAN by under 1% on average. No larger cell was tried, and no second code has repeated a film.", "lab_check": "Against seven measured couplings of Zn, Ga and O in crystalline oxides and hydroxides, r²SCAN's median miss was 20%, which misses our bar of 15%, LAK's 20% and HSE06's 18%. r²SCAN's were 20 to 26% too small at three Ga, 43% at the one Zn, and up to 17% too large at three O. With semicore potentials, which we tried afterwards, its median miss was 18%. We found none at In or H, or in a film.", "series": "Quadrupole couplings: single H atoms in oxygen vacancies in amorphous In–Zn oxide (In:Zn = 1:3)", "cell": {"name": "cell 6, site 104", "atoms_with_no_defect": "In18 Zn54 O81", "side_Å": 12.46, "film's_density_g/cm³": 6.03}, "charge": "−1", "hydrogen_is": "H on metal", "metals_about_the_vacant_site_in_the_perfect_film": "Zn4", "atoms_within_4_Å_of_the_defect_or_described_below,_by_their_numbers_in_this_cell,_xyz_in_Å": "the vacant site: 2.23 0.55 -2.27; H 152: 0.00 0.00 0.00; Zn 64: 3.51 0.24 -3.07; Zn 62: -0.67 -0.41 1.42; Zn 33: 2.14 -0.90 -1.51; Zn 44: -1.18 0.56 -1.16; Zn 18: 0.84 0.74 -3.74; O 102: 0.26 1.55 -1.96; O 94: 2.64 1.16 -4.57; Zn 49: 0.67 2.43 -0.20; Zn 71: 3.30 2.91 -1.62; Zn 48: 1.55 -2.01 1.17; O 84: -1.24 -2.34 0.94; O 105: 0.93 -0.68 2.57; O 119: 1.12 -2.44 -0.94; O 139: -1.84 -1.08 -1.91; O 116: 0.26 2.31 1.74; O 98: 2.07 3.37 -3.00; Zn 38: -0.84 -2.59 -1.06; O 106: 2.65 2.31 0.16; O 80: -2.08 0.67 2.22; O 101: -2.58 1.71 -0.50; O 128: 3.03 -1.09 0.33; O 143: 0.24 -1.07 -4.31; Zn 63: 3.71 0.65 0.76; O 107: 5.32 -0.30 -3.42; O 113: 5.09 2.34 -1.67; In 10: 1.71 1.38 2.89; Zn 41: -3.54 0.71 0.84; Zn 55: -0.16 3.36 -2.88; O 100: -0.18 2.20 -4.66; Zn 42: 5.93 -0.54 -1.55; In 5: 2.83 3.34 -5.07", "about_this_form": ["A wider search in r²SCAN has since found a lower form at this site and charge.", "In r²SCAN this form's highest filled level lies over the conduction edge or within 0.3 eV of it, so in a larger cell the band may take its electrons.", "The perfect film here is a lower form of the cell, to which the search for this defect led.", "Its H is bonded as at charge +1, and metals nearby trap the two further electrons. Except in Ga-rich films with no In, such forms nearly always lie over their site's form at +1 in HSE06, even with the Fermi level at the conduction edge."], "nuclei": [{"nucleus": "²H of atom 152", "is": "an H on metal", "neighbours_(and_how_many_O_each_metal_has)": "Zn at 1.62 Å (3 O), Zn at 1.75 Å (3 O); nearest O at 2.51 and 2.81 Å", "C_Q_MHz": {"r²SCAN": 0.051, "LAK": 0.053, "HSE06": 0.052}, "η": {"r²SCAN": 0.61, "LAK": 0.6, "HSE06": 0.64}}, {"nucleus": "¹⁷O of atom 102", "is": "the most changed O within 4 Å", "neighbours_(and_how_many_O_each_metal_has)": "Zn at 1.92 Å (3 O), Zn at 2.01 Å (4 O), Zn at 2.05 Å (4 O), Zn at 2.07 Å (6 O)", "from_the_defect_Å": 2.24, "in_the_perfect_film": "Zn at 1.97 Å (4 O), Zn at 1.98 Å (4 O), Zn at 1.98 Å (4 O), Zn at 2.05 Å (4 O)", "moved_from_there_Å": 1.98, "in_the_perfect_film_in_r²SCAN": {"C_Q_MHz": -1.67, "η": 0.37}, "C_Q_MHz": {"r²SCAN": -2.8, "LAK": -2.71, "HSE06": -2.87}, "η": {"r²SCAN": 0.79, "LAK": 0.75, "HSE06": 0.84}}, {"nucleus": "⁶⁷Zn of atom 62", "is": "the nearest metal to an H on metal", "neighbours": "O at 1.95, 1.99 and 2.07 Å; H at 1.62 Å; nearest metal Zn at 2.74 Å", "from_the_defect_Å": 1.62, "in_the_perfect_film": "O at 1.97, 1.98, 2.00 and 2.07 Å; nearest metal Zn at 2.83 Å", "moved_from_there_Å": 0.13, "in_the_perfect_film_in_r²SCAN": {"C_Q_MHz": 8.9, "η": 0.46}, "C_Q_MHz": {"r²SCAN": 11.7, "LAK": 11.9, "HSE06": 12.3}, "η": {"r²SCAN": 0.92, "LAK": 0.95, "HSE06": 0.91}}, {"nucleus": "⁶⁷Zn of atom 33", "is": "a metal with a share of the trapped electrons", "neighbours": "O at 1.93 and 2.05 Å; nearest metal Zn at 2.37 Å", "from_the_defect_Å": 1.65, "in_the_perfect_film": "O at 1.87, 1.92, 2.05 and 2.08 Å; nearest metal Zn at 2.72 Å", "moved_from_there_Å": 0.86, "s_electrons_gained_in_r²SCAN": 0.13, "in_the_perfect_film_in_r²SCAN": {"C_Q_MHz": -29.4, "η": 0.58}, "C_Q_MHz": {"r²SCAN": 40.3, "LAK": 40.9, "HSE06": 41.2}, "η": {"r²SCAN": 0.93, "LAK": 0.94, "HSE06": 0.98}}, {"nucleus": "⁶⁷Zn of atom 64", "is": "a metal with a share of the trapped electrons", "neighbours": "O at 1.93 and 1.97 Å; nearest metal Zn at 2.37 Å", "from_the_defect_Å": 1.53, "in_the_perfect_film": "O at 1.88, 1.97, 1.97 and 2.15 Å; nearest metal Zn at 2.60 Å", "moved_from_there_Å": 0.66, "s_electrons_gained_in_r²SCAN": 0.12, "in_the_perfect_film_in_r²SCAN": {"C_Q_MHz": -26.5, "η": 0.74}, "C_Q_MHz": {"r²SCAN": 44.5, "LAK": 45.5, "HSE06": 45.7}, "η": {"r²SCAN": 0.2, "LAK": 0.21, "HSE06": 0.23}}], "other_atoms_within_4_Å": {"columns": "the atom (and its neighbours), its distance from the defect in Å, C_Q in MHz in the perfect film in r²SCAN, the same here in r²SCAN, LAK and HSE06, and η here in r²SCAN", "rows": ["Zn 44 (3 O and 1 H, was 4 O) 1.75 18.3 22.5 22.7 22.7 0.34", "Zn 18 (4 O) 2.04 24.5 8.3 8.5 8.5 0.93", "O 94 (InZn3) 2.41 2.51 -2.12 -1.95 -2.20 0.63", "Zn 49 (4 O) 2.53 14.9 20.0 20.5 20.2 0.61", "Zn 71 (4 O) 2.67 -18.0 30.0 30.5 30.7 0.68", "Zn 48 (4 O) 2.79 31.7 28.0 28.7 28.3 0.71", "O 84 (Zn4) 2.81 -1.92 -0.91 -0.84 -1.00 0.86", "O 105 (InZn3) 2.81 2.02 -2.10 -1.92 -2.24 0.80", "O 119 (Zn4) 2.84 -2.84 -2.10 -2.04 -2.20 0.95", "O 139 (InZn3) 2.86 2.32 1.47 1.39 1.56 0.37", "O 116 (In2Zn) 2.91 3.80 5.51 5.18 5.73 0.05", "O 98 (In2Zn2) 2.92 1.30 2.98 2.90 3.05 0.14", "Zn 38 (4 O) 2.92 18.6 17.3 17.7 17.8 0.68", "O 106 (InZn3) 3.03 -2.31 -2.50 -2.43 -2.55 0.16", "O 80 (InZn3) 3.12 -3.16 -3.37 -3.27 -3.50 0.30", "O 101 (InZn3) 3.14 -1.89 1.75 1.63 1.85 0.56", "O 128 (Zn4) 3.18 2.42 -2.49 -2.39 -2.56 0.74", "O 143 (InZn2) 3.28 5.44 5.40 5.00 5.67 0.32", "Zn 63 (4 O) 3.38 -21.8 -12.0 -12.2 -12.4 0.75", "O 107 (InZn3) 3.40 3.35 3.84 3.60 4.00 0.30", "O 113 (InZn2, was InZn3) 3.43 3.47 3.68 3.41 3.84 0.55", "In 10 (5 O) 3.63 -209 -186 -185 -196 0.89", "Zn 41 (4 O) 3.71 -13.0 -15.6 -15.9 -16.3 0.59", "Zn 55 (6 O, was 4 O) 3.74 21.5 -4.4 -4.5 -4.4 0.46", "O 100 (Zn4) 3.77 2.24 2.45 2.27 2.59 0.76", "Zn 42 (4 O) 3.92 21.3 19.1 19.6 19.4 0.35", "In 5 (6 O) 4.00 -152 -155 -153 -163 0.63"]}, "run_times": ["r²SCAN ground state, with core levels and field gradients, in VASP, 2 runs (153 atoms): 549 to 739 s each on 16 vCPUs (AMD EPYC).", "LAK ground state, with core levels and field gradients, in VASP (153 atoms): 752 s on 16 vCPUs (AMD EPYC).", "HSE06 ground state, with core levels and field gradients, in VASP (153 atoms): 2,226 s on 16 vCPUs (Intel Xeon)."]}